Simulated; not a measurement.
{"subject": "Diffusion of S along the Σ13 (510)[001] symmetric tilt boundary of Mo (bcc)", "series": ["Solutes and the host's own atoms diffusing along the Σ13 (510)[001] symmetric tilt boundary of Mo (bcc), in which the moving element changes", "Diffusion of S along grain boundaries of Mo (bcc), in which the boundary changes", "Diffusion of S along the Σ13 (510)[001] symmetric tilt boundary of metals, in which the host changes"], "method": "Plane-wave PAW r²SCAN, at a cutoff of 450 eV, with no spin–orbit coupling, zero-point energy, tunnelling or entropy. The periodic cell has 126 sites and one defect, 9.3 Å from its images. Its size is fixed, as are the atoms at its second boundary, 13.2 Å away. The perfect crystal's cell has 128 sites, and meshes that are about as dense. A learned potential proposed the defect's forms and the hops between them, some of several atoms at once, within about 4.5 Å of the boundary. An optimiser of ours then relaxed on r²SCAN's forces the forms that might be lowest, and the forms and saddles of the lowest routes, aiming at 0.03 eV/Å, on 6 k-points and with a Gaussian smearing of 0.25 eV. Those runs had no spin. It passed by those of the host's hops that the potential, corrected by the case's DFT results, put about 0.3 eV or more under their route's top. Hops in which atoms pass from site to site in a ring round the cell were left out. Each relaxed hop was traced from end to end, in steps that move no atom by more than about 1 Å, so a short one may have no points but its ends and its top. No frequencies were calculated. Each energy is a single point on 30 k-points, with a search for lower electronic states, extrapolated from a smearing of 0.15 eV. There the program solves a few k-points and interpolates to the rest, and the search's trials take a coarser mesh. The other methods are such single points on r²SCAN's deciding structures, on 30 k-points, scaled to their own volume of Mo: PBEsol (300 eV, lengths × 0.9932) and RPBE (300 eV, lengths × 1.008). Lengths, charges and moments are r²SCAN's. A route is a chain of hops that carries S on without end, at least partly along the named direction, and its migration barrier is its highest point over that defect's lowest form. A guest and its vacancy or extra atom travel together, within about half the cell's width, so routes on which they part are left out. Each activation energy counts from the lowest state in its own cell, so where the boundary binds the mover it can have a higher one than the crystal and still carry more. An activation energy adds the cost of forming that defect from the lowest state of S in the same cell, with the host's atoms taken from or given to the perfect crystal.", "known_errors": "In random cases without a gap, a second search, twice as hard and on another potential, changed the easiest direction's value by 0.03 eV on average (2% of the mean value), and by over 0.1 eV in 4 of 32, and the other direction's by 0.02 eV on average (1% of the mean value), and by over 0.1 eV in 3 of 32. In tests, mostly of metals' grain boundaries, a new search in a cell of about twice the area changed the easiest direction's value by 0.15 eV on average (8% of the mean value), and by over 0.1 eV in 7 of 12, and the other direction's by 0.13 eV on average (6% of the mean value), and by over 0.1 eV in 3 of 11. One ordered boundary or interface at 0 K isn't a real one, which is more disordered and has many routes.", "lab_check": "This sort missed its lab check, of activation energies in metals. Differences between guests in one metal were off by 0.41 eV, or 148% of their measured size. Differences between metals' self-diffusion were off by 0.50 eV, or 54% of their measured size. Most guests' measurements are of the triple product, which includes segregation, and were compared with the route's top over the guest in the perfect crystal. The median of three of our higher-energy boundaries stood for a polycrystal. Each was taken in its easiest direction, though a real polycrystal needs the harder ones too.", "clean_boundary": {"method": "r²SCAN", "crystal": "bcc", "sigma": 13, "disorientation_deg": 22.62, "energy_J_m2": 1.951, "excess_volume_A": 0.21, "work_of_separation_J_m2": 4.9, "roomiest_hole_radius_A": 2.31, "roomiest_hole_radius_in_the_bulk_A": 1.76, "repeat_in_coincidence_cells": 1, "found_by": "A search of 3,068 trials on interatomic potentials, ranked by the learned PET-MAD, varied the grains' slide, the boundary's number of atoms and its repeat, at the crystal's composition. r²SCAN relaxed the lowest candidates, and this is the lowest of those that ended soundly, or the simplest that ties with it."}, "in_the_perfect_crystal": [{"defect": "S on a site", "searched": {"PET-MAD": {"starts": 5, "forms": 1}, "r²SCAN": {"forms": 1}}, "forms": [{"form": "A", "S": {"neighbours_A": {"Mo": [2.55, 2.57, 2.59, 2.61, 2.82, 2.85, 2.87, 2.9, 2.97, 3.16, 3.17]}, "next_atom_beyond_those_A": 3.2, "Voronoi_volume_A3": 15.5, "from_the_nearest_Mo_site_A": 0.23, "Bader_charge_e": -1.05}, "over_the_lowest_form_eV": {"r²SCAN": 0.0}}], "lowest_form_over_the_lowest_state_of_S_here_eV": {"r²SCAN": 0.0, "PBEsol": 0.0, "RPBE": 0.0}}, {"defect": "S in place of Mo, with one Mo vacancy", "not_calculated": "The learned potential put this defect's forms, and any routes that it found, over 1 eV above another's."}, {"defect": "S as an interstitial, or on a site beside an interstitial Mo atom", "searched": {"PET-MAD": {"starts": 35, "forms": 1, "paths": 18}, "r²SCAN": {"forms": 1, "paths": 1}}, "forms": [{"form": "A", "S": {"neighbours_A": {"Mo": [2.14, 2.14, 2.3, 2.3, 2.3, 2.3]}, "next_atom_beyond_those_A": 3.56, "Voronoi_volume_A3": 11.3, "from_the_nearest_Mo_site_A": 1.57, "Bader_charge_e": -1.26}, "over_the_lowest_form_eV": {"r²SCAN": 0.0}}], "lowest_form_over_the_lowest_state_of_S_here_eV": {"r²SCAN": 2.59, "PBEsol": 2.84, "RPBE": 2.5}, "main_hops": [{"hop": 1, "between_forms": ["A", "A"], "atoms_that_move_A": [["S", 1.58]], "S_at_the_top": {"neighbours_A": {"Mo": [2.15, 2.15, 2.18, 2.23]}, "next_atom_beyond_those_A": 2.58, "Voronoi_volume_A3": 12.0, "Bader_charge_e": -1.17}, "top_over_its_two_ends_eV": {"r²SCAN": [0.31, 0.31]}, "top_over_the_lowest_form_eV": {"r²SCAN": 0.31}}], "lowest_route_in_any_direction": {"hops_in_a_repeat": 2, "repeat_A": 3.15, "highest_hop": 1, "migration_barrier_eV": {"r²SCAN": 0.31, "PBEsol": 0.27, "RPBE": 0.25}}}], "at_the_boundary": [{"defect": "S on a site", "searched": {"PET-MAD": {"starts": 24, "forms": 8}, "r²SCAN": {"forms": 1}}, "forms": [{"form": "A", "S": {"height_A": 1.41, "neighbours_A": {"Mo": [2.46, 2.48, 2.48, 2.55, 2.55, 2.71, 2.71, 2.8]}, "next_atom_beyond_those_A": 3.18, "Voronoi_volume_A3": 14.7, "from_the_nearest_Mo_site_A": 0.18, "Bader_charge_e": -1.16}, "over_the_lowest_form_eV": {"r²SCAN": 0.0}}], "lowest_form_over_the_lowest_state_of_S_here_eV": {"r²SCAN": 0.56, "PBEsol": 0.53, "RPBE": 0.52}}, {"defect": "S in place of Mo, with one Mo vacancy", "not_calculated": "The learned potential put this defect's forms, and any routes that it found, over 1 eV above another's."}, {"defect": "S as an interstitial, or on a site beside an interstitial Mo atom", "searched": {"PET-MAD": {"starts": 178, "forms": 35, "paths": 477}, "r²SCAN": {"forms": 7, "paths": 14, "further_tops_looked_at": 21}}, "forms": [{"form": "A", "S": {"height_A": 0.0, "neighbours_A": {"Mo": [2.4, 2.4, 2.45, 2.45, 2.47, 2.48, 2.48, 2.48]}, "next_atom_beyond_those_A": 3.2, "Voronoi_volume_A3": 12.3, "from_the_nearest_Mo_site_A": 2.26, "Bader_charge_e": -1.33}, "over_the_lowest_form_eV": {"r²SCAN": 0.0}}, {"form": "B", "S": {"height_A": 1.42, "neighbours_A": {"Mo": [2.22, 2.3, 2.34, 2.35, 2.4, 2.47]}, "next_atom_beyond_those_A": 3.14, "Voronoi_volume_A3": 13.5, "from_the_nearest_Mo_site_A": 1.44, "Bader_charge_e": -1.26}, "over_the_lowest_form_eV": {"r²SCAN": 1.93}}, {"form": "C", "S": {"height_A": 2.17, "neighbours_A": {"Mo": [2.31, 2.32, 2.38, 2.55, 2.6, 2.6, 2.69, 2.87]}, "next_atom_beyond_those_A": 3.23, "Voronoi_volume_A3": 13.5, "from_the_nearest_Mo_site_A": 0.75, "Bader_charge_e": -1.19}, "Mo_atom_farthest_off_a_site": {"height_A": 0.79, "neighbours_A": {"S": [2.31], "Mo": [2.47, 2.52, 2.54]}, "next_atom_beyond_those_A": 2.8, "Voronoi_volume_A3": 15.8, "from_the_nearest_Mo_site_A": 1.52}, "S_to_that_A": 2.31, "host_atoms_well_off_their_sites": 2, "over_the_lowest_form_eV": {"r²SCAN": 2.76}}], "lowest_form_over_the_lowest_state_of_S_here_eV": {"r²SCAN": 0.0, "PBEsol": 0.0, "RPBE": 0.0}, "main_hops": [{"hop": 1, "between_forms": ["A", "A"], "atoms_that_move_A": [["S", 3.15]], "S_at_the_top": {"height_A": 0.7, "neighbours_A": {"Mo": [2.19, 2.22, 2.32, 2.33, 2.49]}, "next_atom_beyond_those_A": 3.45, "Voronoi_volume_A3": 15.3, "Bader_charge_e": -1.06}, "top_over_its_two_ends_eV": {"r²SCAN": [1.82, 1.82]}, "top_over_the_lowest_form_eV": {"r²SCAN": 1.82}}, {"hop": 2, "between_forms": ["C", "B"], "atoms_that_move_A": [["S", 2.86], ["Mo", 1.63], ["Mo", 0.94]], "S_at_the_top": {"height_A": 1.98, "neighbours_A": {"Mo": [2.23, 2.28, 2.31, 2.34, 2.41]}, "next_atom_beyond_those_A": 3.05, "Voronoi_volume_A3": 13.7, "Bader_charge_e": -1.14}, "top_over_its_two_ends_eV": {"r²SCAN": [0.74, 1.57]}, "top_over_the_lowest_form_eV": {"r²SCAN": 3.5}}], "lowest_route_along_[001]": {"hops_in_a_repeat": 1, "repeat_A": {"[001]": 3.15, "[1-50]": 0.0}, "highest_hop": 1, "migration_barrier_eV": {"r²SCAN": 1.82, "PBEsol": 1.91, "RPBE": 1.62}}, "lowest_route_along_[1-50]": {"hops_in_a_repeat": 6, "repeat_A": {"[001]": 1.58, "[1-50]": 8.03}, "highest_hop": 2, "migration_barrier_eV": {"r²SCAN": 3.5, "PBEsol": 3.39, "RPBE": 3.12}}}], "result": {"in the perfect crystal": {"carried_in_r²SCAN_by": "S as an interstitial, or on a site beside an interstitial Mo atom", "activation_energy_eV": {"r²SCAN": 2.89, "PBEsol": 3.12, "RPBE": 2.75}}, "along [001]": {"carried_in_r²SCAN_by": "S as an interstitial, or on a site beside an interstitial Mo atom", "activation_energy_eV": {"r²SCAN": 1.82, "PBEsol": 1.91, "RPBE": 1.62}}, "along [1-50]": {"carried_in_r²SCAN_by": "S as an interstitial, or on a site beside an interstitial Mo atom", "activation_energy_eV": {"r²SCAN": 3.5, "PBEsol": 3.39, "RPBE": 3.12}}, "segregation_energy_eV_negative_if_bound": {"r²SCAN": -2.97, "PBEsol": -2.71, "RPBE": -2.63}, "easiest_top_over_the_lowest_state_in_the_perfect_crystal_eV": {"r²SCAN": -1.15, "PBEsol": -0.8, "RPBE": -1.01}, "easiest_direction_less_the_perfect_crystal_eV": {"r²SCAN": -1.07, "PBEsol": -1.21, "RPBE": -1.13}, "agreement": "The methods agree on the sign. In r²SCAN, PBEsol and RPBE the activation energy is lower along the boundary. They span 0.14 eV, or 12% of the largest.", "with_the_segregation_energy_counted": {"about": "That difference plus the segregation energy is the change in the activation energy of the flux of S, while it's dilute and in equilibrium with the perfect crystal. A strongly bound one soon fills its sites, and then gains less.", "easiest_direction_less_the_perfect_crystal_eV": {"r²SCAN": -4.04, "PBEsol": -3.92, "RPBE": -3.76}, "agreement": "The methods agree on the sign. In r²SCAN, PBEsol and RPBE that flux has a lower activation energy along the boundary. They span 0.28 eV, or 7% of the largest."}, "log10_rates": {"about": "The common logarithm of (kT/h) exp(−E/kT), per second, with that activation energy as E. The prefactor is assumed, and entropies and correlation are left out, so it may be off by a few powers of ten.", "at_100_C": {"easiest direction": {"r²SCAN": -11.7, "PBEsol": -12.9, "RPBE": -9.0, "spread": 3.9}, "perfect crystal": {"r²SCAN": -26.1, "PBEsol": -29.2, "RPBE": -24.3, "spread": 4.9}}, "at_400_C": {"easiest direction": {"r²SCAN": -0.5, "PBEsol": -1.2, "RPBE": 1.0, "spread": 2.2}, "perfect crystal": {"r²SCAN": -8.5, "PBEsol": -10.2, "RPBE": -7.4, "spread": 2.8}}}}, "structures": {"of": "S as an interstitial, or on a site beside an interstitial Mo atom, at the boundary, relaxed in r²SCAN", "cell_A": [[4.7262, 8.0329, 0.0], [-4.7262, 8.0329, 0.0], [0.0, 0.0, 26.3832]], "boundary_at_z_A": 13.19, "symbols": "Mo Mo Mo Mo Mo Mo Mo Mo Mo Mo Mo Mo Mo Mo Mo Mo Mo Mo Mo Mo Mo Mo Mo Mo Mo Mo Mo Mo Mo Mo Mo Mo Mo Mo Mo Mo Mo Mo Mo Mo Mo Mo Mo Mo Mo Mo Mo Mo Mo Mo Mo Mo Mo Mo Mo Mo Mo Mo Mo Mo Mo Mo Mo Mo Mo Mo Mo Mo Mo Mo Mo Mo Mo Mo Mo Mo Mo Mo Mo Mo Mo Mo Mo Mo Mo Mo Mo Mo Mo Mo Mo Mo Mo Mo Mo Mo Mo Mo Mo Mo Mo Mo Mo Mo Mo Mo Mo Mo Mo Mo Mo Mo Mo Mo Mo Mo Mo Mo Mo Mo Mo Mo Mo Mo Mo Mo S", "lowest_form_A": [[0.0, 6.82, 0.0], [1.58, 1.94, 0.0], [0.0, 3.78, 1.27], [0.0, 0.58, 1.61], [0.0, 0.58, 24.78], [0.0, 3.78, 25.11], [-1.58, 14.86, 0.0], [0.0, 9.97, 0.0], [-1.58, 11.81, 1.27], [-1.58, 8.61, 1.61], [-1.58, 8.61, 24.78], [-1.58, 11.81, 25.11], [1.58, 14.86, 0.0], [3.15, 9.97, 0.0], [1.58, 11.81, 1.27], [1.58, 8.61, 1.61], [1.58, 8.61, 24.78], [1.58, 11.81, 25.11], [1.58, 5.63, 2.18], [1.58, 2.46, 2.97], [0.0, 7.41, 3.44], [0.0, 4.35, 4.15], [0.0, 1.23, 4.72], [1.58, 6.18, 5.3], [1.58, 3.09, 5.97], [1.58, 0.0, 6.57], [0.0, 4.95, 7.18], [0.0, 1.85, 7.82], [1.58, 6.81, 8.41], [1.58, 3.69, 8.99], [1.58, 0.62, 9.7], [0.01, 5.59, 10.19], [0.01, 2.41, 10.93], [1.58, 7.46, 11.55], [1.57, 4.26, 11.92], [1.58, 1.24, 13.19], [0.01, 6.11, 13.19], [1.58, 4.26, 14.46], [1.58, 7.46, 14.83], [0.01, 2.41, 15.45], [0.01, 5.59, 16.19], [1.58, 0.62, 16.68], [1.58, 3.69, 17.39], [1.58, 6.81, 17.98], [0.0, 1.85, 18.56], [0.0, 4.95, 19.2], [1.58, 0.0, 19.82], [1.58, 3.09, 20.42], [1.58, 6.18, 21.08], [0.0, 1.22, 21.66], [0.0, 4.35, 22.23], [0.0, 7.41, 22.94], [1.58, 2.46, 23.42], [1.58, 5.63, 24.2], [0.0, 13.66, 2.18], [0.0, 10.49, 2.97], [-1.58, 15.44, 3.44], [-1.58, 12.38, 4.15], [-1.58, 9.26, 4.72], [0.0, 14.22, 5.3], [-0.0, 11.12, 5.96], [-0.0, 8.03, 6.57], [-1.58, 12.99, 7.18], [-1.58, 9.88, 7.82], [0.0, 14.84, 8.41], [-0.0, 11.72, 8.98], [-0.01, 8.65, 9.69], [-1.59, 13.62, 10.2], [-1.59, 10.45, 10.94], [0.0, 15.5, 11.56], [-0.02, 12.34, 11.88], [-0.07, 9.24, 13.19], [-1.58, 14.14, 13.19], [-0.02, 12.34, 14.51], [0.0, 15.5, 14.82], [-1.58, 10.45, 15.45], [-1.58, 13.62, 16.19], [-0.01, 8.65, 16.69], [-0.0, 11.72, 17.4], [0.0, 14.84, 17.97], [-1.58, 9.89, 18.56], [-1.58, 12.99, 19.2], [0.0, 8.03, 19.81], [0.0, 11.12, 20.42], [0.0, 14.22, 21.08], [-1.58, 9.26, 21.66], [-1.58, 12.38, 22.23], [-1.57, 15.44, 22.94], [0.0, 10.49, 23.42], [0.0, 13.66, 24.21], [3.15, 13.66, 2.18], [3.15, 10.49, 2.97], [1.58, 15.44, 3.44], [1.58, 12.38, 4.15], [1.58, 9.26, 4.72], [3.15, 14.22, 5.3], [3.15, 11.12, 5.96], [3.15, 8.03, 6.57], [1.58, 12.99, 7.18], [1.57, 9.88, 7.8], [3.15, 14.84, 8.41], [3.15, 11.72, 8.98], [3.16, 8.65, 9.69], [1.58, 13.62, 10.18], [1.57, 10.42, 10.81], [3.15, 15.5, 11.56], [3.17, 12.35, 11.87], [3.22, 9.24, 13.18], [1.58, 14.19, 13.19], [3.18, 12.34, 14.51], [3.15, 15.5, 14.82], [1.58, 10.42, 15.58], [1.58, 13.62, 16.2], [3.16, 8.65, 16.69], [3.16, 11.72, 17.4], [3.15, 14.84, 17.97], [1.58, 9.88, 18.58], [1.58, 12.99, 19.21], [3.15, 8.03, 19.81], [3.15, 11.12, 20.42], [3.15, 14.22, 21.08], [1.58, 9.25, 21.67], [1.58, 12.38, 22.23], [1.58, 15.44, 22.94], [3.15, 10.49, 23.42], [3.15, 13.66, 24.21], [1.58, 10.99, 13.19]], "top_of_the_easiest_route_A": [[0.0, 6.82, 0.0], [1.58, 1.94, 0.0], [0.0, 3.78, 1.27], [0.0, 0.58, 1.61], [0.0, 0.58, 24.78], [0.0, 3.78, 25.11], [-1.58, 14.86, 0.0], [0.0, 9.97, 0.0], [-1.58, 11.81, 1.27], [-1.58, 8.61, 1.61], [-1.58, 8.61, 24.78], [-1.58, 11.81, 25.11], [1.58, 14.86, 0.0], [3.15, 9.97, 0.0], [1.58, 11.81, 1.27], [1.58, 8.61, 1.61], [1.58, 8.61, 24.78], [1.58, 11.81, 25.11], [1.57, 5.64, 2.17], [1.57, 2.48, 2.96], [0.0, 7.43, 3.43], [0.0, 4.39, 4.14], [0.0, 1.26, 4.71], [1.57, 6.23, 5.3], [1.57, 3.14, 5.95], [1.57, 0.06, 6.55], [-0.0, 5.02, 7.16], [-0.0, 1.92, 7.82], [1.56, 6.9, 8.39], [1.56, 3.77, 8.96], [1.57, 0.7, 9.7], [-0.0, 5.65, 10.2], [-0.0, 2.51, 10.94], [1.56, 7.54, 11.59], [1.58, 4.33, 11.9], [1.56, 1.23, 13.15], [0.0, 6.05, 13.22], [1.57, 4.17, 14.46], [1.62, 7.32, 14.93], [0.0, 2.33, 15.44], [0.0, 5.47, 16.21], [1.56, 0.54, 16.72], [1.58, 3.62, 17.4], [1.58, 6.73, 18.0], [0.0, 1.79, 18.57], [0.0, 4.88, 19.22], [1.58, -0.06, 19.83], [1.58, 3.04, 20.43], [1.58, 6.14, 21.1], [0.0, 1.18, 21.67], [0.0, 4.31, 22.24], [0.0, 7.38, 22.96], [1.58, 2.44, 23.42], [1.58, 5.62, 24.22], [-0.0, 13.67, 2.17], [0.0, 10.51, 2.96], [-1.58, 15.47, 3.43], [-1.58, 12.42, 4.14], [-1.58, 9.3, 4.7], [0.0, 14.27, 5.3], [-0.0, 11.17, 5.94], [-0.0, 8.09, 6.55], [-1.58, 13.06, 7.16], [-1.58, 9.96, 7.78], [-0.0, 14.93, 8.4], [-0.0, 11.81, 8.93], [-0.0, 8.71, 9.64], [-1.64, 13.76, 10.13], [-1.6, 10.56, 10.8], [0.0, 15.66, 11.62], [-0.0, 12.76, 11.72], [0.0, 8.96, 13.85], [-1.6, 14.14, 13.22], [0.0, 12.21, 14.45], [0.0, 15.45, 14.82], [-1.6, 10.37, 15.53], [-1.56, 13.51, 16.18], [0.0, 8.56, 16.79], [0.0, 11.65, 17.41], [0.0, 14.77, 17.97], [-1.58, 9.82, 18.59], [-1.57, 12.92, 19.22], [0.0, 7.97, 19.85], [0.0, 11.07, 20.43], [0.0, 14.17, 21.09], [-1.58, 9.22, 21.68], [-1.57, 12.35, 22.24], [-1.57, 15.42, 22.96], [0.0, 10.47, 23.42], [0.0, 13.66, 24.21], [3.15, 13.67, 2.17], [3.15, 10.51, 2.96], [1.58, 15.47, 3.43], [1.58, 12.42, 4.14], [1.58, 9.3, 4.7], [3.15, 14.26, 5.3], [3.15, 11.18, 5.95], [3.15, 8.1, 6.55], [1.58, 13.06, 7.16], [1.58, 9.96, 7.78], [3.16, 14.93, 8.39], [3.16, 11.8, 8.96], [3.15, 8.73, 9.69], [1.63, 13.76, 10.13], [1.59, 10.56, 10.8], [3.16, 15.57, 11.59], [3.14, 12.37, 11.9], [3.16, 9.27, 13.16], [1.6, 14.14, 13.22], [3.16, 12.2, 14.46], [3.11, 15.35, 14.93], [1.6, 10.37, 15.53], [1.56, 13.51, 16.18], [3.16, 8.58, 16.72], [3.15, 11.65, 17.4], [3.15, 14.76, 18.0], [1.58, 9.82, 18.59], [1.58, 12.92, 19.22], [3.15, 7.98, 19.83], [3.15, 11.07, 20.43], [3.15, 14.17, 21.1], [1.58, 9.22, 21.68], [1.58, 12.35, 22.24], [1.58, 15.42, 22.96], [3.15, 10.47, 23.42], [3.15, 13.66, 24.22], [0.0, 10.67, 12.49]]}, "run_times": ["search for forms and paths on the learned potential PET-MAD, 30 runs (126 to 129 atoms): 2 to 1,258 s each on 8 vCPUs (AMD EPYC, AMD EPYC 9755, Intel Xeon).", "search for forms and paths on the learned potential PET-MAD, 3 runs (125 to 127 atoms): 38 to 2,596 s each on 16 vCPUs (AMD EPYC 9755, Intel Xeon).", "force constants on the learned potential PET-MAD, from which DFT's optimiser starts, 15 runs (126 to 127 atoms): 33 to 143 s each on 8 vCPUs (AMD EPYC, AMD EPYC 9755, Intel Xeon).", "r²SCAN relaxations of forms, paths and saddles in the DFT code, 24 runs (126 to 127 atoms): 11 to 272 s each on one H100.", "r²SCAN single point, with a search for lower electronic states, in the DFT code, 9 runs (126 to 129 atoms): 33 to 56 s each on one H100.", "PBEsol stresses of the perfect crystal, for its lattice, in the DFT code (1 atoms): 5 s on 16 vCPUs (AMD EPYC).", "PBEsol single point, with a search for lower electronic states, in the DFT code, 7 runs (126 to 129 atoms): 22 to 26 s each on one H100.", "RPBE stresses of the perfect crystal, for its lattice, in the DFT code (1 atoms): 4 s on 16 vCPUs (AMD EPYC).", "RPBE single point, with a search for lower electronic states, in the DFT code, 7 runs (126 to 129 atoms): 16 to 32 s each on one H100.", "r²SCAN single point, with a search for lower electronic states, in the DFT code (126 atoms): 46 s on one H200.", "PBEsol single point, with a search for lower electronic states, in the DFT code (126 atoms): 20 s on one H200.", "RPBE single point, with a search for lower electronic states, in the DFT code (126 atoms): 19 s on one H200.", "r²SCAN relaxations of forms, paths and saddles in the DFT code, 3 runs (128 to 129 atoms): 614 to 1,434 s each on 8 vCPUs (AMD EPYC, AMD EPYC 9755).", "r²SCAN single point, with a search for lower electronic states, in the DFT code (128 atoms): 265 s on 16 vCPUs (AMD EPYC).", "PBEsol single point, with a search for lower electronic states, in the DFT code (128 atoms): 143 s on 16 vCPUs (AMD EPYC).", "RPBE single point, with a search for lower electronic states, in the DFT code (128 atoms): 108 s on 16 vCPUs (AMD EPYC)."]}